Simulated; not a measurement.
{"material": "A free film of rutile (P4₂/mnm) TiO2 with (101) faces, 6 layers of cations thick, in a 2×1 cell, at its crystal's own lattice, with 7 × (H2O taken up) on each face of the cell", "series": ["A free film of rutile (P4₂/mnm) TiO2 with (101) faces, 6 layers of cations thick, in a 2×1 cell, at its crystal's own lattice, with n × (H2O taken up) on each face of the cell. What changes is the number n.", "A free film of rutile (P4₂/mnm) TiO2 with (101) faces, 6 layers of cations thick, in a 2×1 cell, at its crystal's own lattice, with both faces ended alike. What changes is the ending."], "method": "Plane-wave PAW DFT in VASP 6.6.1, with static nuclei and a 600 eV cutoff, on a neutral periodic film of Ti24O62H28 with 14 Å of vacuum and a dipole correction. It was cut from the crystal's r²SCAN+rVV10 structure (indexed on a cell of 4.584, 4.584 and 2.951 Å at 90.0°, 90.0° and 90.0°), with a face of 9.168 × 5.451 Å at 90.0°. Energies are on a 1×2 k-mesh that is shifted off Γ. Levels are on a 2×2 one with Γ, which can miss a band's edge, and so are HSE06's energies, as differences from r²SCAN+rVV10's. One-shot HSE06 is HSE06's energy and levels on r²SCAN+rVV10's orbitals, without self-consistency. There is no vibrational energy, substrate or electrode. The learned potential PET-MAD, with an electrostatic term of ours, relaxed 884 arrangements of a face on 1 cut of the crystal, with the inside held, and then 48 whole films. It also relaxed 2 starts made from the forms that like films take at another thickness or strain, in a smaller cell or in a like compound. With steps from PET-MAD, r²SCAN+rVV10 relaxed 6 structures, and this is the lowest that keeps the phase. The others ended +0.02, +0.03, +0.54, +0.57 and +0.57 eV from it. No larger cell was searched, and no other phase unless this film or a like one fell into it. Its cations were cut only as they can be in the face's smallest cell. Every atom was free, with no symmetry. The other functionals' values are single points on that structure and on its crystal's. By our own marks, a film keeps its phase if at most a twentieth of its middle layers' bonds break, as few are new, and as vectors they lie within 0.35 Å of the crystal's on average. A bond that moves by over 1.2 Å counts as broken.", "known_errors": ["r²SCAN+rVV10's adsorption energies of water, with no vibrations, against 10 heats measured on oxides' powders: 39% off on average (our mark is 25%), and 10 are too large in size; the changes between them are 59% off (mark 50%), and 26 of 33 go the right way. This missed our marks.", "r²SCAN+rVV10's adsorption energies of water and ammonia, with no vibrations, against 6 from thermal desorption off single faces of TiO2 and MgO: 24% off on average (our mark is 25%), and 5 are too large in size; the changes between them are 40% off (mark 50%), and 6 of 6 go the right way. This met our marks.", "r²SCAN+rVV10's surface energies with water, against 7 measured on powders: 62% off on average (our mark is 25%), and 0 are too large in size; the changes between them are 92% off (mark 50%), and 13 of 17 go the right way. This missed our marks.", "The crystals' ionisation energies in HSE06, one-shot or self-consistent, against 9 from photoemission on oxides and GaN: 7% off on average (our mark is 10%), and 3 are too large in size; the changes between them are 71% off (mark 50%), and 24 of 27 go the right way. This missed our marks.", "A search with twice the effort, from another seed, found a lower form, by over 0.02 J/m², in 3 of 34 films with an ending or moved ions that keep their phase. The largest gain was 0.09 J/m², or 8% of their mean surface energy.", "The records give the forms so found, but a film with no such start may have missed as much.", "With hydrogen on the faces, the levels depend on which of several nearly tied arrangements is lowest. In 33 of our first 94 watered films with several forms, those within 0.1 eV of each other differed by over 0.5 eV in the vacuum's step, and by up to 1.9 eV, or 30% of an ionisation energy.", "In PBEsol, Quantum ESPRESSO's energies for each area differ from VASP's by 1.1% on average, in 82 of our bare films.", "On average over the 83 of our bare TiO2 films that had both, one-shot HSE06 differs from self-consistent HSE06 by 1.2% in the energy for each area, -0.04 eV (-0.4%) in the ionisation energy and +0.40 eV (+10.1%) in the gap.", "All these functionals put the anatase, brookite and α-PbO₂-type crystals under rutile, but calorimetry has the first two 27 and 7 meV per cation over it (Ranade et al., 2002), so comparisons of TiO2's phases are biased against rutile."], "doubts": ["Some of these results are doubtful; see the notes after them."], "thickness_at_the_crystal's_density_nm": 1.49, "r²SCAN+rVV10_phase": "Of the 72 bonds that its middle has as cut, it has broken 0, and it has made 0 new. As vectors they lie 0.05 Å from the crystal's. The coordination there is 6.0. So it keeps its phase.", "energies": {"about": "The film's energy over that of its crystal and the gases, for the area of its two faces, so it's their mean. The cell takes up 14 H2O, as free molecules at 0 K.", "surface_energy_J_per_m2": {"r²SCAN+rVV10": -0.979, "r²SCAN": -0.9, "PBEsol": -1.022, "LDA": -1.611, "one-shot HSE06": -0.666}, "the_compound's_usual_phase": "rutile (P4₂/mnm)", "the_film's_energy_over_that_phase's_crystal_and_the_gases_meV_per_cation": {"r²SCAN+rVV10": -254.6, "r²SCAN": -233.9, "PBEsol": -265.8, "LDA": -418.7, "one-shot HSE06": -173.1}, "coverage": "14.01 × (H2O taken up) per nm²", "energy_of_the_change_from_the_bare_film_eV": {"for": "each (H2O taken up)", "r²SCAN+rVV10": -1.088, "r²SCAN": -0.953, "PBEsol": -0.958, "LDA": -1.326, "one-shot HSE06": -0.789, "methods_agree_on_the_sign": "yes"}}, "r²SCAN+rVV10_stress": {"about": "The film's stress beyond its crystal's, as the mean of its two faces. It's positive where a face would shrink, and x is along the cell's first axis.", "surface_stress_N_per_m": {"xx": -0.49, "yy": -0.62, "xy": -0.22}}, "levels_eV": {"the_top's_vacuum_over_the_bottom's": {"r²SCAN+rVV10": -0.12, "r²SCAN": -0.12, "PBEsol": -0.11, "LDA": -0.11}, "about_the_edges": "Against the vacuum beside each face. The film's own edges are its last filled and first empty levels, wherever in the film they lie. The crystal's edges are those of the bulk, placed by the mean potential at the middle layers' cations, so they leave out surface states and confinement.", "the_film's_own_edges": {"r²SCAN+rVV10": {"top": {"ionisation_energy": 6.82, "electron_affinity": 4.43}, "bottom": {"ionisation_energy": 6.94, "electron_affinity": 4.56}, "gap": 2.38}, "one-shot HSE06": {"top": {"ionisation_energy": 7.51, "electron_affinity": 3.53}, "bottom": {"ionisation_energy": 7.63, "electron_affinity": 3.65}, "gap": 3.98}}, "the_crystal's_edges": {"r²SCAN+rVV10": {"top": {"ionisation_energy": 6.74, "electron_affinity": 4.54}, "bottom": {"ionisation_energy": 6.86, "electron_affinity": 4.66}, "gap": 2.2}, "one-shot HSE06": {"top": {"ionisation_energy": 7.43, "electron_affinity": 3.62}, "bottom": {"ionisation_energy": 7.55, "electron_affinity": 3.74}, "gap": 3.81}}, "change_in_the_crystal's_ionisation_energy_from_the_bare_film_as_the_faces'_mean": {"r²SCAN+rVV10": -0.09, "one-shot HSE06": -0.09, "methods_agree_on_the_sign": "yes"}}, "r²SCAN+rVV10_structure": {"about": "Coordinations are Hoppe's effective ones, with their weighted bond lengths. An anion's charge is Bader's, with its hydrogens'. A face's anions are those down to 1.2 Å under its outer layer of cations.", "space_group_within_0.05_A": "P1", "its_cut_leaves_two_like_faces": true, "the_crystal": {"coordination": 6.0, "bond_A": 1.954, "bader_charge_e": 2.37, "anions": ["8 O on 3 cations at 1.95 Å, -1.18 e"]}, "layers_of_cations_from_the_top": {"coordination": [5.6, 6.0, 5.9, 6.0, 5.9, 5.5], "bond_A": [1.94, 1.952, 1.953, 1.953, 1.951, 1.938], "bader_charge_e": [2.36, 2.37, 2.37, 2.37, 2.36, 2.35]}, "spacings_between_them_A": [2.458, 2.499, 2.467, 2.502, 2.457], "their_changes_from_the_crystal's_percent": [-0.9, 0.7, -0.6, 0.8, -1.0], "each_face's_anions_and_any_foreign_ones_inside": {"top": ["2 O on 2 cations at 1.85 Å, -1.13 e", "4 O on 3 cations at 1.97 Å, -1.19 e", "2 OH on 1 cation at 1.95 Å, -0.62 e", "2 OH on 2 cations at 2.00 Å, -0.61 e", "3 OH2 on 0 cations, +0.01 e", "2 OH2 on 1 cation at 2.14 Å, +0.02 e"], "bottom": ["2 O on 2 cations at 1.85 Å, -1.13 e", "4 O on 3 cations at 1.97 Å, -1.19 e", "2 OH on 1 cation at 1.95 Å, -0.62 e", "2 OH on 2 cations at 2.00 Å, -0.61 e", "3 OH2 on 0 cations, +0.01 e", "2 OH2 on 1 cation at 2.15 Å, +0.02 e"]}, "cell_A": [[9.168, 0.0, 0.0], [0.0, 5.451, 0.0], [0.0, 0.0, 34.9]], "fractional_positions": {"H": "0.9181 0.7077 0.8000; 0.6549 0.6463 0.7923; 0.1104 0.1408 0.7922; 0.0672 0.6149 0.7862; 0.7684 0.4986 0.7691; 0.9364 0.8732 0.7516; 0.1144 0.2318 0.7506; 0.3232 0.3619 0.7490; 0.8676 0.1245 0.7326; 0.3791 0.7231 0.7315; 0.9560 0.4744 0.7230; 0.2809 0.9533 0.7224; 0.7137 0.8108 0.7151; 0.5209 0.3111 0.7140; 0.4769 0.0791 0.2866; 0.2734 0.5847 0.2859; 0.0355 0.9458 0.2774; 0.7065 0.4292 0.2757; 0.6164 0.6766 0.2692; 0.1341 0.1731 0.2682; 0.6832 0.0300 0.2512; 0.0754 0.5357 0.2505; 0.8677 0.6756 0.2495; 0.4966 0.3569 0.2306; 0.8152 0.2949 0.2121; 0.4008 0.1675 0.2100; 0.8607 0.7753 0.2085; 0.6686 0.1797 0.2000", "O": "0.7446 0.5567 0.7949; 0.0123 0.7663 0.7901; 0.1370 0.2817 0.7768; 0.8831 0.9423 0.7288; 0.3821 0.9060 0.7268; 0.3666 0.4355 0.7264; 0.8576 0.4097 0.7255; 0.6423 0.7168 0.7000; 0.5985 0.2163 0.7000; 0.1223 0.1822 0.6996; 0.1220 0.6825 0.6994; 0.8460 0.1424 0.6570; 0.3993 0.6474 0.6568; 0.8931 0.6463 0.6553; 0.3519 0.1480 0.6553; 0.1485 0.4218 0.6289; 0.0978 0.9212 0.6288; 0.6488 0.4160 0.6281; 0.5973 0.9169 0.6279; 0.9008 0.3511 0.5854; 0.3458 0.8522 0.5854; 0.8475 0.8525 0.5848; 0.3991 0.3525 0.5847; 0.1505 0.1280 0.5575; 0.6511 0.1289 0.5575; 0.5961 0.6284 0.5575; 0.0962 0.6278 0.5574; 0.4009 0.0593 0.5142; 0.8464 0.5588 0.5141; 0.3471 0.5592 0.5141; 0.9007 0.0594 0.5139; 0.0969 0.3349 0.4863; 0.6507 0.8349 0.4862; 0.1511 0.8355 0.4862; 0.5966 0.3354 0.4862; 0.3456 0.2658 0.4429; 0.9012 0.7652 0.4429; 0.4018 0.7659 0.4428; 0.8468 0.2659 0.4427; 0.1493 0.5433 0.4156; 0.5981 0.0439 0.4156; 0.6525 0.5436 0.4149; 0.0957 0.0430 0.4148; 0.3994 0.4779 0.3729; 0.3490 0.9780 0.3724; 0.8472 0.9706 0.3717; 0.9011 0.4710 0.3713; 0.1035 0.7488 0.3449; 0.6448 0.2469 0.3449; 0.5963 0.7457 0.3435; 0.1530 0.2489 0.3432; 0.8770 0.2083 0.3010; 0.8728 0.7081 0.3006; 0.3502 0.6763 0.3006; 0.3993 0.1756 0.3000; 0.6345 0.9576 0.2738; 0.1181 0.4618 0.2732; 0.1370 0.9908 0.2732; 0.6075 0.4916 0.2730; 0.8872 0.6298 0.2229; 0.7655 0.1375 0.2098; 0.4777 0.2844 0.2057", "Ti": "0.2399 0.4437 0.6807; 0.0136 0.9398 0.6779; 0.7545 0.4391 0.6775; 0.4985 0.9458 0.6742; 0.4976 0.6234 0.6079; 0.7559 0.1342 0.6070; 0.2481 0.1451 0.6069; 0.9969 0.6328 0.6067; 0.2510 0.8440 0.5374; 0.5036 0.3462 0.5352; 0.7450 0.8461 0.5351; 0.0002 0.3460 0.5343; 0.2525 0.5538 0.4651; 0.0005 0.0410 0.4650; 0.4937 0.0499 0.4649; 0.7510 0.5473 0.4643; 0.2385 0.2631 0.3941; 0.5101 0.7649 0.3936; 0.7538 0.2542 0.3928; 0.9960 0.7539 0.3920; 0.4954 0.4500 0.3268; 0.2528 0.9516 0.3261; 0.7577 0.9571 0.3191; 0.9927 0.4530 0.3189"}}, "notes_on_the_results": {"doubts": ["Some of its molecules are on no cation, and can turn at little cost, so its levels and the vacuum's step are those of just one of many nearly tied arrangements."]}, "run_times": ["a crystal's r²SCAN+rVV10 relaxation in VASP, with steps from PET-MAD (6 atoms): 218 s on 8 vCPUs (AMD EPYC).", "a search of the faces with the learned potential PET-MAD, 5 runs (36 to 114 atoms): 163 to 1,487 s each on 16 vCPUs (AMD EPYC, Intel Xeon).", "a film's r²SCAN+rVV10 relaxation in VASP, with steps from PET-MAD, 3 runs (36 atoms): 621 to 879 s each on 16 vCPUs (AMD EPYC).", "a film's r²SCAN+rVV10 relaxation in VASP, with steps from PET-MAD, 10 runs (114 atoms): 1,026 to 2,784 s each on 32 vCPUs (AMD EPYC, Intel Xeon).", "relaxations with the learned potential PET-MAD, 3 runs (36 to 114 atoms): 23 to 71 s each on 8 vCPUs (AMD EPYC, Intel Xeon).", "a film's single points in VASP, in r²SCAN+rVV10, r²SCAN, PBEsol and the LDA, with Bader's charges by critic2 (114 atoms): 3,472 s on 32 vCPUs (AMD EPYC).", "a film's one-shot HSE06 single point in VASP, after one in r²SCAN+rVV10 (114 atoms): 2,869 s on 32 vCPUs (AMD EPYC).", "a crystal's single points in VASP, in r²SCAN+rVV10, r²SCAN, PBEsol and the LDA, with Bader's charges by critic2, 3 runs (6 to 12 atoms): 161 to 269 s each on 8 vCPUs (AMD EPYC).", "a crystal's one-shot HSE06 single point in VASP, after one in r²SCAN+rVV10, 3 runs (6 to 12 atoms): 209 to 368 s each on 8 vCPUs (AMD EPYC).", "a film's single points in VASP, in r²SCAN+rVV10, r²SCAN, PBEsol and the LDA, with Bader's charges by critic2 (36 atoms): 928 s on 16 vCPUs (AMD EPYC).", "a film's one-shot HSE06 single point in VASP, after one in r²SCAN+rVV10 (36 atoms): 725 s on 16 vCPUs (AMD EPYC).", "a film's HSE06 single point in VASP, after one in r²SCAN+rVV10 (36 atoms): 5,758 s on 32 vCPUs (Intel Xeon).", "a crystal's HSE06 single point in VASP, after one in r²SCAN+rVV10 (6 atoms): 2,402 s on 16 vCPUs (AMD EPYC).", "a molecule's r²SCAN+rVV10 relaxation in VASP, and its single points in the other functionals (3 atoms): 457 s on 16 vCPUs (AMD EPYC)."]}